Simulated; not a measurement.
{"formula": "Ba2Ti6O11N2", "space_group": "Cm", "property": "Bader charges", "method": {"name": "r²SCAN, with Bader's analysis of the density", "program": "our DFT code", "known_error": "In our tests on over 100 crystals, our DFT code's and VASP's mean charges of an element differed by 0.01 e in the median, and by about 0.3 e at most, in perchlorates, where our DFT code's match a calculation with all the electrons."}, "notes": ["Sites are numbered by element in the order of the structure's list, and are given only where an element's atoms differ by 0.05 e or more.", "A Bader charge is not an oxidation state: in a salt it's usually smaller, and in an alloy it also counts how the atoms share the space.", "Our own script averages the atoms' charges, and gives any maximum of the density on a bond between two like atoms of a non-metal or metalloid to those atoms.", "The remaining notes are on the crystal's structure and ground state.", "The gap in r²SCAN is typically 20 to 30% too narrow, by our tests."], "values": {"mean_charges_e": {"Ba": 1.64, "Ti": 2.25, "O": -1.25, "N": -1.5}, "charges_of_unlike_sites_e": {"Ti1": 2.14, "Ti2": 2.29, "Ti3": 2.32, "Ti4": 2.18, "Ti5": 2.28, "Ti6": 2.31, "O1": -1.3, "O2": -1.3, "O3": -1.22, "O4": -1.22, "O5": -1.25, "O6": -1.26, "O7": -1.24, "O8": -1.24, "O9": -1.19, "O10": -1.31, "O11": -1.27, "N1": -1.46, "N2": -1.54}, "mean_basin_volumes_Å3": {"Ba": 23.7, "Ti": 7.1, "O": 13.8, "N": 13.5}}, "structure": {"cell": {"a": 15.221, "b": 3.918, "c": 9.153, "beta": 98.54}, "sites": [["Ba", "2a", 0, 0, 0], ["Ba", "2a", 0.1007, 0, 0.5428], ["Ti", "2a", 0.3035, 0, 0.9874], ["Ti", "2a", 0.3852, 0, 0.3248], ["Ti", "2a", 0.4328, 0, 0.6761], ["Ti", "2a", 0.6764, 0, 0.8675], ["Ti", "2a", 0.7252, 0, 0.1939], ["Ti", "2a", 0.7892, 0, 0.532], ["O", "2a", 0.2544, 0, 0.1976], ["O", "2a", 0.3127, 0, 0.5251], ["O", "2a", 0.3874, 0, 0.8526], ["O", "2a", 0.427, 0, 0.1545], ["O", "2a", 0.4799, 0, 0.4708], ["O", "2a", 0.5491, 0, 0.7625], ["O", "2a", 0.6231, 0, 0.0645], ["O", "2a", 0.687, 0, 0.3836], ["O", "2a", 0.7191, 0, 0.6717], ["O", "2a", 0.8534, 0, 0.3375], ["O", "2a", 0.9146, 0, 0.6504], ["N", "2a", 0.19, 0, 0.8693], ["N", "2a", 0.79, 0, 0.0114]], "relaxed_in": "r²SCAN", "starting_structure": "a calculated one from the Materials Project"}, "ground_state": {"method": "r²SCAN", "program": "our DFT code", "energy_above_hull_meV_per_atom": 17, "magnetic_order": "none"}, "run_times": {"this_property": ["Our DFT code, r²SCAN single point with Bader charges (21 atoms, 144 k-points): 17 s on 16 vCPUs (AMD EPYC)."]}}